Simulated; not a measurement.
{"formula": "MgH4C4O6", "space_group": "C2/c", "property": "band gap under pressure", "method": {"name": "r²SCAN, from cells of slightly less and more volume with the shape and atoms relaxed, at 0 K", "program": "dft", "known_error": "In our tests of r²SCAN on nine mostly stiff crystals without moments, the gap's dE/d ln V was on average 1.0 eV from the measured one and its dE/dP 7 meV per GPa, though a soft crystal's error per GPa can be many times that."}, "notes": ["The remaining notes are on the crystal's structure and ground state.", "The gap in r²SCAN is typically 20 to 30% too narrow, by our tests."], "caution": "Some of these results are doubtful; see the notes after them.", "values": {"gap_slope_with_pressure_meV_per_GPa": -18.6, "gap_slope_with_log_volume_eV": 0.77, "least_direct_gap_slope_with_log_volume_eV": 0.39, "hydrostatic_bulk_modulus_GPa": 41.2}, "structure": {"cell": {"a": 6.774, "b": 9.36, "c": 9.437, "beta": 108.1}, "sites": [["Mg", "4e", 0, 0.1434, 0.25], ["H", "8f", 0.0956, 0.1609, 0.5556], ["H", "8f", 0.0722, 0.3534, 0.9248], ["C", "8f", 0.1538, 0.283, 0.0166], ["C", "8f", 0.2271, 0.3695, 0.1608], ["O", "8f", 0.0215, 0.1733, 0.0372], ["O", "8f", 0.2123, 0.0061, 0.8457], ["O", "8f", 0.2242, 0.3047, 0.2782]], "relaxed_in": "r²SCAN", "starting_structure": "a measured one from the Crystallography Open Database"}, "ground_state": {"method": "r²SCAN", "program": "dft", "energy_above_hull_meV_per_atom": 137, "band_gap_eV": 4.73, "magnetic_order": "none"}, "notes_on_the_results": {"notes": ["With 2% less and more volume (steps of 0.02 in ln V), and the shape and atoms relaxed, the pressure changes by +0.86 and −0.79 GPa, which is a bulk modulus of 41.2 GPa. Each 1% of volume changes a by 0.41%, b by 0.23% and c by 0.23%, and the angles too.", "The r²SCAN gap changes by −16 meV when squeezed and by +15 meV when stretched, so dE/d ln V is 0.77 eV and dE/dP is −18.6 meV per GPa.", "The least direct gap changes by −6 meV when squeezed and by +9 meV when stretched, so its dE/d ln V is 0.39 eV and its dE/dP is −9.4 meV per GPa.", "A slope of under 1 eV in the volume is within the method's error, so even its sign is unsure."]}, "run_times": {"this_property": ["r²SCAN relaxation in a fixed cell, 9 runs (30 atoms, 147 k-points): from 18 s (3 steps) to 37 s (8 steps) on 16 vCPUs (AMD EPYC), summing to 4.1 min.", "r²SCAN single point with band energies, 3 runs (30 atoms): from 9 s (30 k-points, bands at 59 k-points) to 10 s (45 k-points, bands at 59 k-points) on 16 vCPUs (AMD EPYC), summing to 29 s.", "Together these used 73 vCPU-minutes."]}}